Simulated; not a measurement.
{"formula": "Y3RuSi3", "space_group": "Pnma", "property": "Mössbauer parameters", "of": {"nucleus": "99Ru"}, "method": {"name": "r²SCAN", "program": "dft", "known_error": "In our tests its isomer shifts missed 11 measured ones by 0.06 mm/s on average, of a range of 1.9."}, "notes": ["The parameters are for atoms at rest. Velocities are for the γ ray of 89.4 keV. The coupling is eQVzz, for the excited level's tabulated quadrupole moment Q of +231 mb (Stone, IAEA, INDC(NDS)-0833, 2021).", "The isomer shift is against Ru metal, from the density at the nucleus by a straight line that is fitted to the measured shifts of 11 sites. Four of those are complex ions, which we calculated in salts of our own choice. We haven't compared this nucleus's calculated couplings with measured ones.", "Where the asymmetry is near 1, the signs and Vzz's axis say little."], "caution": "The crystal's structure or ground state is in some doubt; see the notes after the results.", "values": {"sites": {"Ru": {"isomer_shift_mm_per_s": -0.35, "quadrupole_coupling_mm_per_s": -0.13, "Vzz_1e21_V_per_m2": -1.72, "asymmetry": 0.82, "Vzz_axis": "at 65° to its shortest bond (to Si)"}}}, "structure": {"cell": {"a": 12.417, "b": 4.202, "c": 10.714}, "sites": [["Y", "4c", 0.0227, 0.25, 0.1182], ["Y", "4c", 0.1046, 0.25, 0.4199], ["Y", "4c", 0.3008, 0.25, 0.1641], ["Ru", "4c", 0.1821, 0.25, 0.8883], ["Si", "4c", 0.0421, 0.25, 0.7032], ["Si", "4c", 0.3207, 0.25, 0.5064], ["Si", "4c", 0.3416, 0.25, 0.7485]], "relaxed_in": "r²SCAN", "starting_structure": "a guess, made by putting other elements into another crystal's structure, and relaxing or resizing it with learned potentials"}, "ground_state": {"method": "r²SCAN", "program": "dft", "energy_above_hull_meV_per_atom": 37, "magnetic_order": "none"}, "notes_on_the_results": {"notes": ["By Löwdin's projections, Ru's d orbitals hold 7.47 electrons, and dxy + dx²−y² − (dxz + dyz)/2 − dz² is +0.04, with z along the axis of Vzz. These counts move charge from anions to cations, so they compare only between sites with like neighbours, and to about 0.03 electron. A positive imbalance makes Vzz more positive, but uneven p orbitals, which aren't counted, often outweigh it.", "The remaining notes are on the crystal's structure and ground state.", "The crystal lies 37 meV per atom above another structure of this formula, one from Alexandria in space group C2/m."]}, "run_times": {"this_property": ["r²SCAN single point with electric field gradients, 2 runs (28 atoms): 12 s (192 k-points) and 49 s (96 k-points) on 16 vCPUs.", "r²SCAN single point (28 atoms, 162 k-points): 17 s on 16 vCPUs (AMD EPYC).", "Together these used 21 vCPU-minutes."]}}